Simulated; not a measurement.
{"formula": "BaAg2HfF8", "space_group": "P2/m", "property": "infrared spectrum", "method": {"name": "r²SCAN, from the harmonic vibrations at Γ and the Born charges", "program": "dft", "known_error": "In our tests of r²SCAN on 200 measured infrared and Raman lines of 41 crystals, half of the frequencies were within 1.6% and nine in ten within 7%, soft ones worst, but no intensity was compared with a measurement."}, "notes": ["By symmetry, the optical modes are 8Ag + 7Bg, seen in Raman spectra alone; and 7Au + 11Bu, seen in infrared spectra alone.", "Only a few kinds of bond are examined in naming a mode's motion, so it may also stretch others.", "The lines are at their harmonic, transverse frequencies, and a negative one is imaginary. Stability away from Γ wasn't calculated. Intensities are areas, averaged over directions and for a mole of the formula as it's written. A relative one has the largest as 100, and is null where symmetry forbids the line. Brackets give the direction of the field that is absorbed. Only the main shares of the kinetic energy are given.", "The values leave out spin–orbit coupling.", "The remaining notes are on the crystal's structure and ground state.", "r²SCAN puts Cu's and Ag's filled d levels too high, so such a compound's gap is typically 1 to 2 eV too narrow, and can close."], "caution": "Some of these results are doubtful; see the notes after them.", "values": {"infrared_active_lines": 18, "strongest_line_cm-1": null, "as_calculated_for_the_unstable_structure": {"strongest_line_cm-1": 461, "its_intensity_km_per_mol": 480, "total_intensity_km_per_mol": 2841, "highest_polar_longitudinal_frequency_cm-1": 532, "lines": [{"frequency_cm-1": -70, "symmetry": "Bu (⊥ b)", "relative_intensity": 18, "raman_active": false, "kinetic_energy": "F 79%, Hf 19%", "motion": "bends HfF₆ groups"}, {"frequency_cm-1": 42, "symmetry": "Bu (⊥ b)", "relative_intensity": 8, "raman_active": false, "kinetic_energy": "F 32%, Hf 30%, Ba 26%"}, {"frequency_cm-1": 44, "symmetry": "Bg", "relative_intensity": null, "raman_active": true, "kinetic_energy": "Ag 99%"}, {"frequency_cm-1": 60, "symmetry": "Bu (⊥ b)", "relative_intensity": 2, "raman_active": false, "kinetic_energy": "Ag 45%, Ba 41%"}, {"frequency_cm-1": 70, "symmetry": "Bg", "relative_intensity": null, "raman_active": true, "kinetic_energy": "Ag 72%, F 28%"}, {"frequency_cm-1": 70, "symmetry": "Bu (⊥ b)", "relative_intensity": 3, "raman_active": false, "kinetic_energy": "Ba 34%, Hf 33%, F 19%"}, {"frequency_cm-1": 78, "symmetry": "Au (∥ b)", "relative_intensity": 0, "raman_active": false, "kinetic_energy": "Ag 56%, Ba 23%"}, {"frequency_cm-1": 98, "symmetry": "Ag", "relative_intensity": null, "raman_active": true, "kinetic_energy": "F 71%, Ag 29%", "motion": "turns HfF₆ groups"}, {"frequency_cm-1": 103, "symmetry": "Bg", "relative_intensity": null, "raman_active": true, "kinetic_energy": "F 81%, Ag 19%", "motion": "turns HfF₆ groups"}, {"frequency_cm-1": 107, "symmetry": "Bu (⊥ b)", "relative_intensity": 2, "raman_active": false, "kinetic_energy": "Ag 50%, Ba 31%, F 16%"}, {"frequency_cm-1": 119, "symmetry": "Ag", "relative_intensity": null, "raman_active": true, "kinetic_energy": "Ag 69%, F 31%"}, {"frequency_cm-1": 130, "symmetry": "Au (∥ b)", "relative_intensity": 22, "raman_active": false, "kinetic_energy": "Ba 50%, F 28%, Hf 20%"}, {"frequency_cm-1": 148, "symmetry": "Au (∥ b)", "relative_intensity": 6, "raman_active": false, "kinetic_energy": "F 94%", "motion": "bends HfF₆ groups"}, {"frequency_cm-1": 161, "symmetry": "Bu (⊥ b)", "relative_intensity": 25, "raman_active": false, "kinetic_energy": "F 84%"}, {"frequency_cm-1": 161, "symmetry": "Bg", "relative_intensity": null, "raman_active": true, "kinetic_energy": "F 95%"}, {"frequency_cm-1": 184, "symmetry": "Bu (⊥ b)", "relative_intensity": 50, "raman_active": false, "kinetic_energy": "F 87%", "motion": "bends HfF₆ groups"}, {"frequency_cm-1": 197, "symmetry": "Bg", "relative_intensity": null, "raman_active": true, "kinetic_energy": "F 95%", "motion": "turns HfF₆ groups"}, {"frequency_cm-1": 204, "symmetry": "Ag", "relative_intensity": null, "raman_active": true, "kinetic_energy": "F 100%"}, {"frequency_cm-1": 205, "symmetry": "Bu (⊥ b)", "relative_intensity": 77, "raman_active": false, "kinetic_energy": "F 78%, Ba 15%"}, {"frequency_cm-1": 215, "symmetry": "Bu (⊥ b)", "relative_intensity": 17, "raman_active": false, "kinetic_energy": "F 74%, Hf 23%", "motion": "bends HfF₆ groups"}, {"frequency_cm-1": 218, "symmetry": "Au (∥ b)", "relative_intensity": 62, "raman_active": false, "kinetic_energy": "F 76%, Hf 17%", "motion": "bends HfF₆ groups"}, {"frequency_cm-1": 227, "symmetry": "Bg", "relative_intensity": null, "raman_active": true, "kinetic_energy": "F 100%", "motion": "bends HfF₆ groups"}, {"frequency_cm-1": 243, "symmetry": "Au (∥ b)", "relative_intensity": 29, "raman_active": false, "kinetic_energy": "F 93%", "motion": "bends HfF₆ groups"}, {"frequency_cm-1": 267, "symmetry": "Au (∥ b)", "relative_intensity": 16, "raman_active": false, "kinetic_energy": "F 95%"}, {"frequency_cm-1": 277, "symmetry": "Ag", "relative_intensity": null, "raman_active": true, "kinetic_energy": "F 100%", "motion": "bends HfF₆ groups"}, {"frequency_cm-1": 286, "symmetry": "Ag", "relative_intensity": null, "raman_active": true, "kinetic_energy": "F 100%", "motion": "bends HfF₆ groups"}, {"frequency_cm-1": 333, "symmetry": "Ag", "relative_intensity": null, "raman_active": true, "kinetic_energy": "F 99%"}, {"frequency_cm-1": 416, "symmetry": "Bu (⊥ b)", "relative_intensity": 74, "raman_active": false, "kinetic_energy": "F 89%", "motion": "stretches Hf–F antisymmetrically"}, {"frequency_cm-1": 460, "symmetry": "Bg", "relative_intensity": null, "raman_active": true, "kinetic_energy": "F 100%", "motion": "stretches Hf–F antisymmetrically"}, {"frequency_cm-1": 461, "symmetry": "Bu (⊥ b)", "relative_intensity": 100, "raman_active": false, "kinetic_energy": "F 85%", "motion": "stretches Hf–F antisymmetrically"}, {"frequency_cm-1": 473, "symmetry": "Ag", "relative_intensity": null, "raman_active": true, "kinetic_energy": "F 100%", "motion": "stretches Hf–F antisymmetrically"}, {"frequency_cm-1": 477, "symmetry": "Au (∥ b)", "relative_intensity": 81, "raman_active": false, "kinetic_energy": "F 85%, Hf 15%", "motion": "stretches Hf–F antisymmetrically"}, {"frequency_cm-1": 574, "symmetry": "Ag", "relative_intensity": null, "raman_active": true, "kinetic_energy": "F 100%", "motion": "stretches Hf–F symmetrically"}]}}, "structure": {"cell": {"a": 4.454, "b": 7.858, "c": 5.586, "beta": 95.83}, "sites": [["Ag", "2i", 0, 0.2472, 0], ["Ba", "1g", 0.5, 0, 0.5], ["Hf", "1h", 0.5, 0.5, 0.5], ["F", "2m", -0.0207, 0, 0.2459], ["F", "2n", 0.1121, 0.5, 0.2834], ["F", "4o", 0.3922, 0.3061, 0.7121]], "relaxed_in": "r²SCAN", "starting_structure": "a calculated one from the Alexandria database"}, "ground_state": {"method": "r²SCAN", "program": "dft", "energy_above_hull_meV_per_atom": 97, "magnetic_order": "none"}, "notes_on_the_results": {"notes": ["The second strongest line, at 477 cm⁻¹, is 81% as strong as the strongest, so a small error could make them change places. No line or strength counts as a value, since the structure is unstable.", "The Born charges, as means over directions and each element's atoms, are 1.34 for Ag, 2.68 for Ba, 4.74 for Hf and −1.26 for F. A line's dipole needn't follow from the mean Born charges, since their principal values run from 0.98 to 1.54 for Ag and from −1.99 to −0.79 for F.", "An imaginary frequency means that in r²SCAN the crystal would distort along that vibration. Moving the atoms along the vibration at 70i cm⁻¹ would lower the space group to Pm."]}, "run_times": {"this_property": ["r²SCAN DFPT Γ-point phonons, permittivity and Born charges with their ground state (12 atoms, 84 k-points, further k-points of its own for the field's response): 75 s on 16 vCPUs (Intel Xeon)."]}}